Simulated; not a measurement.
{"formula": "RbLi2RuCl8", "space_group": "P-1", "property": "band gap", "method": {"name": "HSE06, without phonons or spin–orbit coupling", "program": "dft", "known_error": "In our one test on a magnet of a 4d or 5d metal HSE06's gap was about 2 eV wider than the measured one, and in 44 magnetic insulators of 3d metals it missed by 0.7 eV on average."}, "notes": ["Whether the gap is direct is judged in the zone of the magnetic cell, which is twice as large as the crystal's primitive cell and folds its bands.", "The remaining notes are on the crystal's structure and ground state.", "r²SCAN+rVV10 can choose the wrong magnetic order, or give one to a crystal that really has none."], "caution": "The crystal's structure or ground state is in some doubt; see the notes after the results.", "structure": {"cell": {"a": 5.934, "b": 6.735, "c": 8.016, "alpha": 105.07, "beta": 98.88, "gamma": 89.5}, "sites": [["Rb", "1a", 0, 0, 0], ["Li", "2i", 0.4744, 0.5119, 0.1809], ["Ru", "1g", 0, 0.5, 0.5], ["Cl", "2i", 0.0656, 0.5226, 0.2245], ["Cl", "2i", 0.2054, 0.7999, 0.6282], ["Cl", "2i", 0.322, 0.31, 0.5281], ["Cl", "2i", 0.511, 0.77, 0.0491]], "relaxed_in": "r²SCAN+rVV10", "starting_structure": "a calculated one from the Alexandria database"}, "values": {"band_gap_eV": 0.89, "gap_type": "indirect, but nearly direct", "least_direct_gap_eV": 0.91}, "ground_state": {"method": "r²SCAN+rVV10", "program": "dft", "energy_above_hull_meV_per_atom": 88, "band_gap_eV": 0.31, "magnetic_order": "antiferromagnetic"}, "notes_on_the_results": {"notes": ["The remaining notes are on the crystal's structure and ground state.", "Started from a learned potential's guess instead, DFT relaxes the crystal into another form, with space group P-1 and 24.08 Å³ per atom, which is 10 meV per atom lower, and which the energy above the hull doesn't count.", "The ground state leaves out spin–orbit coupling, which is strong on Ru, and can change or remove the moments, and with them the order and any gap."]}, "run_times": {"this_property": ["HSE06 single point with band energies, 2 runs (24 atoms, 12 k-points, bands at 10 k-points, spin-polarised): 55 to 71 s each on 32 vCPUs (Intel Xeon).", "PBEsol+U single point, 5 runs (24 atoms, 8 k-points, spin-polarised): 27 to 57 s each on 4 vCPUs (Intel Xeon), summing to 3.1 min.", "PBEsol+U search for the lowest filling of the orbitals (24 atoms, 8 k-points, spin-polarised, light settings): 3.3 min on 4 vCPUs (Intel Xeon).", "Together these used 93 vCPU-minutes."]}}